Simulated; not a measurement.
{"material": "amorphous Hf₇₁Si₂₉ oxynitride with 43% N", "nominal_atomic_percent": {"Hf": 26.83, "N": 26.75, "O": 35.46, "Si": 10.96}, "how_its_cells_were_made": "The learned potential PET-MAD-S 1.6 cooled 6 melts of about 100 atoms (starting temperature 4200 to 4500 K) at 92 to 99 K/ps, with its pressure corrected to DFT's, to 45% of their starting temperature, and then to 300 K in a few ps. VASP, in r²SCAN+rVV10 without spin, then relaxed each glass's atoms and volume at 0 K. Springs kept the hot anions from pairing. So fast a quench leaves more disorder than a real glass has, and the composition may really crystallise or unmix.", "cell": "Number 6 of 6. One cell's values scatter about the glass's.", "atoms_in_the_cell": {"Hf": 26, "N": 26, "O": 35, "Si": 11}, "structure": {"method": "A learned potential's quench, last relaxed in r²SCAN+rVV10 by our DFT code.", "cubic_cell_side_angstrom": 10.622, "positions_angstrom": {"Hf": [[0.64, 7.74, 2.32], [9.67, 0.49, 2.44], [9.22, 6.0, 10.2], [1.29, 3.43, 0.59], [2.84, 2.36, 8.75], [5.97, 8.65, 4.27], [3.34, 7.93, 10.3], [4.84, 6.43, 7.03], [4.45, 1.05, 6.38], [1.59, 0.08, 0.39], [7.11, 9.43, 7.21], [6.68, 0.66, 2.54], [7.51, 3.77, 1.93], [7.91, 6.47, 6.83], [2.69, 8.7, 6.47], [8.41, 6.54, 3.43], [4.9, 0.22, 9.44], [1.8, 5.92, 8.2], [1.19, 0.78, 5.64], [5.4, 4.21, 4.26], [0.11, 8.73, 8.32], [9.41, 9.31, 5.24], [4.59, 2.44, 1.07], [2.38, 3.8, 5.7], [7.04, 3.85, 9.07], [3.3, 9.45, 3.21]], "N": [[7.61, 8.09, 5.34], [1.04, 7.23, 6.79], [0.52, 1.84, 1.75], [3.38, 0.99, 10.48], [5.04, 8.9, 10.04], [1.58, 2.41, 4.39], [5.11, 10.2, 3.24], [5.67, 3.89, 0.27], [0.98, 1.9, 9.76], [4.82, 1.88, 8.16], [0.72, 5.03, 5.03], [5.27, 6.54, 0.28], [5.81, 2.62, 2.9], [6.31, 7.6, 7.99], [9.08, 4.57, 3.11], [8.22, 5.36, 8.47], [6.45, 5.43, 2.84], [7.79, 7.69, 10.27], [4.47, 7.41, 2.96], [10.2, 7.61, 4.19], [0.66, 9.73, 6.63], [8.24, 10.13, 1.04], [6.17, 1.07, 0.44], [2.17, 7.59, 4.3], [6.98, 7.94, 2.36], [9.42, 7.24, 1.58]], "O": [[8.33, 1.95, 2.28], [2.46, 1.84, 6.8], [8.11, 10.22, 3.71], [2.55, 0.53, 2.45], [10.15, 10.39, 9.38], [8.84, 5.51, 5.4], [8.95, 8.4, 7.35], [8.48, 0.38, 6.35], [5.91, 10.31, 5.89], [3.74, 10.13, 7.61], [2.88, 10.36, 5.1], [2.8, 3.09, 2.06], [5.2, 5.0, 8.64], [8.67, 1.73, 9.86], [1.77, 3.96, 7.84], [10.11, 1.86, 7.56], [4.37, 2.94, 5.45], [0.27, 9.64, 1.69], [3.58, 5.02, 4.0], [2.56, 8.78, 1.39], [3.16, 5.51, 6.56], [7.56, 2.71, 7.41], [1.79, 9.17, 9.61], [10.56, 0.09, 4.21], [6.18, 5.44, 5.89], [0.2, 6.87, 9.21], [4.53, 7.98, 5.68], [2.03, 6.2, 2.12], [8.2, 4.3, 0.14], [9.34, 2.86, 5.35], [7.12, 10.45, 8.96], [3.28, 3.66, 10.27], [3.04, 5.93, 9.95], [0.18, 4.85, 0.14], [3.3, 7.51, 8.12]], "Si": [[1.84, 1.98, 2.84], [3.09, 6.46, 3.34], [8.13, 8.38, 1.14], [7.64, 0.49, 10.39], [9.77, 4.33, 4.65], [5.74, 6.77, 1.98], [6.19, 7.67, 9.75], [8.75, 1.99, 6.62], [10.13, 1.37, 9.13], [4.53, 5.04, 10.19], [0.81, 6.77, 5.16]]}}, "density": {"method": "The volume that VASP's r²SCAN+rVV10 gave after the learned potential's quench.", "known_error": "It was 4% from the measured density (root mean square) in 45 oxide glasses and dense films.", "g_per_cm3": 8.14}, "thermal_conductivity": {"method": "Calculated by the harmonic theory of Allen and Feldman, in r²SCAN+rVV10 without spin, by our plane-wave PAW DFT code. That relaxed the cell's atoms again at its volume, to 0.003 eV/Å, and found its force constants by perturbation theory, at 500 eV and Γ. They were interpolated to 4×4×4 wavevectors, with the long-ranged forces of the Born charges. A mode's diffusivity sums its couplings to the others by the heat flux, and we gave that sum's delta function a Gaussian's standard deviation of 1.3 meV, which is four spacings of the lower half of the modes. The modes have Bose–Einstein statistics, and the structure is frozen at every temperature. Anharmonicity, the long free paths of sound waves, any electrons' heat and a film's interfaces are left out.", "known_error": "It usually reads low, and it failed its check on films. For about 55 bulk oxide glasses at room temperature, it gave a median 0.8 of the measured value, and 0.65 to 1.1 for eight in ten. About a quarter of those were measured as diffusivities, which we multiplied by our own heat capacities. For 19 oxide and nitride films the median was 0.8 too, but that range was 0.5 to 1.6, and it predicted the changes between one laboratory's films no better than assuming none. In–Zn and In–Ga–Zn oxides read 0.45 to 0.75, and no oxide of Hf or Zr could be checked. Other temperatures are nearly unchecked, and the cold values can be much lower still, as Si₃N₄'s was at 100 K.", "at_300_k_w_per_m_k": 0.743, "along_x_y_and_z_at_300_k_w_per_m_k": [0.743, 0.759, 0.728], "by_temperature_w_per_m_k": {"100 K": 0.338, "150 K": 0.481, "200 K": 0.594, "250 K": 0.679, "300 K": 0.743, "400 K": 0.828, "500 K": 0.877, "600 K": 0.907}}, "dielectric_response": {"method": "Perturbation theory in r²SCAN+rVV10 by our DFT code, on a shifted 2×2×2 mesh, with the ions' part from the harmonic modes at Γ. One soft mode can dominate that part in a cell.", "known_error": "These weren't themselves checked against measurements. In 356 oxide cells both constants were a median 2% above those of a method in VASP, whose static constant erred by about 25% against measured oxides. That one was 1.6 to 1.8 times too high for five of nine films with much La or Zr, and only 0.4 to 0.6 of the four highest measured constants, those of Nb₂O₅, SrTa₂O₆, LaLuO₃ and a bismuth borate.", "electronic_dielectric_constant": 5.02, "static_dielectric_constant": 19.9, "mean_born_charges_e": {"Hf": 4.86, "N": -2.95, "O": -2.51, "Si": 3.47}}, "run_times": ["r²SCAN+rVV10 relaxation, perturbation theory with a field and Allen–Feldman sums in our DFT code (98 atoms): 723 s on 16 vCPUs (AMD EPYC)."]}